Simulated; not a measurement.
{"formula": "Cu2P7", "space_group": "C2/m", "property": "point defect", "of": {"defect": "Si on P's site", "site": ["P", "8j", 0.0192, 0.2538, 0.5781]}, "method": {"name": "DD-RSH-CAM supercell at one k-point, with the atoms held where r²SCAN left them after a search in PBEsol, and corrected for its size", "program": "VASP 6.6.1, with our DFT code for the band gap and the permittivities, our DFT code for the step to the valence-band top, and pydefect 0.10.1 for the correction", "known_error": "Four deep acceptors' levels were 0.4 to 1.2 eV deeper than measured. Any check of this hybrid's levels against measurement, here or in the notes, used r²SCAN's step from the supercell's highest filled level to the valence-band top. None was repeated with the hybrid's own step, which is used here. That step is calculated in our DFT code, and is taken to be the same in VASP."}, "notes": ["Charges from +1 to −1 were calculated, in a supercell of 108 atoms whose images lie 12.6 Å apart. There, at one mean-value k-point, away from Γ, VASP relaxed ten defect structures with PBEsol, and then, with r²SCAN, the best at each charge that the defect held. A relaxation stops, often at its first step in the second functional, once it is predicted to gain under 4 meV more in the first or 8 meV in the second, and that gain is counted. One that runs out of steps may have up to 50 meV left. The size correction (after Kumagai and Oba) uses a static permittivity of 12.8 to 13.3 by axis. Of three sites it is on the one that is lowest at a charge of −1, by 0.06 and 0.08 eV in PBEsol. Its other charges were started only there, and on another site its levels may differ. Of the nine sites that P has, only three were calculated.", "Only the nearest neighbours are listed, so longer bonds may be left out."], "values": {"host_band_gap_eV": 1.28, "stable_charges": [0, -1], "transition_levels": [{"charges": "0/-1", "above_valence_band_eV": 0.29, "below_conduction_band_eV": 0.98}]}, "structure": {"cell": {"a": 12.646, "b": 7.243, "c": 14.646, "beta": 107.51}, "sites": [["Cu", "4i", 0.0337, 0, 0.3557], ["Cu", "4i", 0.1562, 0, 0.9669], ["Cu", "4i", 0.2813, 0, 0.5732], ["Cu", "4i", 0.3809, 0, 0.2061], ["P", "4i", 0.1042, 0, 0.796], ["P", "4i", 0.2233, 0, 0.4074], ["P", "4i", 0.3462, 0, 0.0442], ["P", "4i", 0.472, 0, 0.6445], ["P", "8j", 0.0192, 0.2538, 0.5781], ["P", "8j", 0.0924, 0.2646, 0.0181], ["P", "8j", 0.1195, 0.3425, 0.1692], ["P", "8j", 0.2017, 0.2422, 0.6225], ["P", "8j", 0.2053, 0.2346, 0.7758]], "relaxed_in": "r²SCAN", "starting_structure": "a calculated one from the Materials Project"}, "ground_state": {"method": "r²SCAN", "program": "our DFT code", "energy_above_hull_meV_per_atom": 0, "magnetic_order": "none"}, "notes_on_the_results": {"notes": ["VASP then ran DD-RSH-CAM on two of the defect's structures and on the perfect cell, with the atoms held. Those are the states that were stable in r²SCAN or might become so, and the hybrid hasn't tested any other charge. The valence-band top is the perfect cell's highest level, moved by DD-RSH-CAM's own step from its k-point to the true top, and the gap of 1.3 eV is DD-RSH-CAM's by our DFT code. The step from the perfect cell's highest filled level to the valence-band top is 0.26 eV, by two DD-RSH-CAM runs in our DFT code on r²SCAN's structures: the perfect supercell at its one k-point, and the crystal's own cell on a k-mesh. Having only one k-point shifts that level, usually downwards through the exact exchange, and counting the step from it cancels that error. DD-RSH-CAM's share of exact exchange falls from 100% at short range to 8% at long range, which is the inverse of the crystal's electronic permittivity, and is half way between at 0.4 Å. In our tests DD-RSH-CAM gives Cu₂O its measured gap, but makes those of CuCl, CuBr and CuI 0.5 to 0.8 eV too wide.", "As the Fermi level rises through the gap, the defect's charge goes from 0 to −1. (0/−1) lies 0.29 eV above the valence-band top and 0.98 eV below the conduction-band bottom. No positive state was found to be stable in the gap.", "Counting from the valence-band top, the study from r²SCAN's energies, in HSE06's gap of 1.3 eV, has (0/−1) shallow, about 0.043 eV from the valence-band top by a hydrogen-like model.", "At a charge of −1, it has 3 P at 2.24 Å and 1 Cu at 2.28 Å, where P had 3 P at 2.20 Å and 1 Cu at 2.27 Å. At a charge of 0, with one unpaired electron and 49% of the atoms' spin on one Cu and one Si, it has 3 P at 2.24 Å and 1 Cu at 2.33 Å, where P had 3 P at 2.20 Å and 1 Cu at 2.27 Å.", "The remaining notes are on the crystal's structure and ground state.", "At its size, the gap in r²SCAN is typically 20 to 40% too narrow, by our tests, and can be under half the real one."]}, "run_times": {"this_property": ["Our DFT code, r²SCAN DFPT permittivity and Born charges with their ground state (36 atoms, 64 k-points, further k-points of its own for the field's response): 5.2 min on 16 vCPUs (Intel Xeon).", "Our DFT code, RPA@r²SCAN dielectric matrix at one q-point with its ground state (36 atoms, 3 k-points, 2,668 empty bands, 100 eV screening cutoff): 5.8 min on 16 vCPUs (Intel Xeon).", "Our DFT code, DD-RSH-CAM single point (36 atoms, 30 k-points): 6.3 min on 32 vCPUs (Intel Xeon).", "Our DFT code, DD-RSH-CAM's screened stand-in single point with band energies (36 atoms, 30 k-points, bands at 1 k-point): 8.9 min on 32 vCPUs (Intel Xeon).", "Our DFT code, r²SCAN single point (36 atoms, 15 k-points): 27 s on 4 vCPUs (Intel Xeon Platinum 8223CL).", "Our DFT code, HSE06 single point with band energies (36 atoms, 30 k-points, bands at 1 k-point): 8.2 min on 32 vCPUs (Intel Xeon).", "Our DFT code, r²SCAN single point with band energies (36 atoms, 32 k-points, bands at 4 k-points): 19 s on 4 vCPUs (AMD EPYC 9R45).", "Our DFT code, r²SCAN DFPT Γ-point phonons, permittivity and Born charges with their ground state (36 atoms, 64 k-points, further k-points of its own for the field's response): 10 min on 16 vCPUs (Intel Xeon 6975P-C).", "pydefect, finite-size charge corrections, 10 runs: 2 to 3 s each on 4 vCPUs (AMD EPYC), summing to 29 s.", "Our DFT code, DD-RSH-CAM single point of the perfect supercell for the step to the valence-band top (108 atoms, 1 k-point): 58 s on 16 vCPUs (Intel Xeon).", "Our DFT code, DD-RSH-CAM single point with band edges for the step to the valence-band top (36 atoms, 32 k-points): 2.0 min on 16 vCPUs (Intel Xeon).", "Its runs, timed or not, include those on the perfect crystal, and the semilocal search for the defect's structures."]}}